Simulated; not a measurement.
{"formula": "ScRhBi2", "space_group": "P4/nmm", "property": "band gap", "method": {"name": "HSE06, without phonons or spin–orbit coupling", "program": "dft", "known_error": "In our tests HSE06 closed several narrow gaps, of up to 0.3 eV, and an optical one of 0.75 eV. A zero can also be false where the real crystal has a lower symmetry."}, "notes": ["The run keeps the crystal's symmetry, so it could miss a gap that needs orbitals or charges to order.", "An atomic sphere holds only a third to three quarters of a 4d or 5d ion's spin."], "caution": "The crystal's structure or ground state is in some doubt; see the notes after the results.", "values": {"band_gap_eV": 0.0, "sizes_of_the_largest_moments_within_atomic_spheres_μB": {"Rh": 0.3}}, "structure": {"origin_choice": 2, "cell": {"a": 4.492, "c": 9.144}, "sites": [["Sc", "2c", 0.25, 0.25, 0.2098], ["Rh", "2a", 0.75, 0.25, 0], ["Bi", "2b", 0.75, 0.25, 0.5], ["Bi", "2c", 0.25, 0.25, 0.823]], "relaxed_in": "r²SCAN", "starting_structure": "a calculated one from the Alexandria database"}, "ground_state": {"method": "r²SCAN", "program": "dft", "energy_above_hull_meV_per_atom": 136, "band_gap_eV": 0.0, "band_gap_with_spin_orbit_eV": 0.0, "magnetic_order": "antiferromagnetic", "kind_of_order_is_decided_in_this_method": false}, "notes_on_the_results": {"notes": ["The remaining notes are on the crystal's structure and ground state.", "The magnetic order is undecided, since the lowest states are too close to rank with confidence. DFT often gives a metal weak moments that the real one lacks, so this one's may not be real."]}, "run_times": {"this_property": ["HSE06 single point with band energies (16 atoms, 64 k-points, bands at 13 k-points, spin-polarised): 2.1 min on 32 vCPUs (Intel Xeon)."]}}